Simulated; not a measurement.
{"formula": "ZnO", "space_group": "P6_3mc", "property": "a dopant's or impurity's charge states, levels and formation energy", "of": {"defect": "Au on Zn's site"}, "series": ["Guests on Zn's site in ZnO (P6_3mc)", "Au on Zn's site in different crystals"], "results": {"r²SCAN": {"method": {"name": "r²SCAN supercell at one k-point, searched from several starting structures in PBEsol, with more supplied afterwards, corrected for its size, and set against HSE06's band edges, with the energies of the states that are stable or nearly so from a larger supercell of 140 atoms", "program": "VASP 6.6.1 for the supercells and the alignment of the band edges, and our DFT code for the host's permittivities, gap in HSE06 and competing phases, with our own scripts for the search, the relaxations and the size correction", "known_error": "As it's run here, against 33 measured levels of 4d and 5d metals on a site (21 in Si or Ge), this method was 0.18 eV off on average, or 14% of the gap (35% at worst), and mostly too high, where guessing mid-gap is 26% off. Any that it didn't find in the gap (5) count as at its edge. That passed our mark. As it's run here, 23 levels of single acceptors were 0.20 eV from measured ones on average, or 48% of their mean depth, and mostly too deep. It gave no value for 1 more, which may be the harder ones. The tests of the method as it's run here weren't blind: the calculation, and our rules for which values count, were refined after results on those cases had been seen, though nothing was fitted to them. With earlier builds and no larger supercell, a blind test missed our pass mark on 15 acceptors, whose depths were 0.20 eV from measured ones on average (75% of the mean depth), and mostly too large. Formation energies were checked only for 8 interstitial 3d metals in Si, and were 0.43 eV (16%) from measured ones on average, and mostly too low.", "formation_energies": "They are VASP's, all lowered by 0.01 eV, which is our DFT code's difference from it on single points at a charge of 0, each with its own elements. That is because VASP's PAW files here are lighter."}, "values": {"host_band_gap_in_HSE06_eV": 2.54, "stable_charges": [1, 0, -1], "transition_levels": [{"charges": "+1/0", "above_valence_band_eV": 0.83, "below_conduction_band_eV": 1.72}, {"charges": "0/-1", "above_valence_band_eV": 1.65, "below_conduction_band_eV": 0.9}], "formation_energy_with_fermi_level_at_valence_band_top_eV": {"+1": 2.04, "0": 2.87, "-1": 4.52}, "formation_energy_with_fermi_level_in_mid_gap_eV": 2.87, "growth_for_these_energies": {"favours_the_defect": "most", "chemical_potentials_from_elements_at_0_K_eV": {"Au": 0.0, "Zn": -2.18}, "in_equilibrium_with": ["elemental Au", "O₂ gas at 1000 K and 1 bar"]}, "unpaired_electrons": {"+1": 0, "0": 1, "-1": 0}, "capture_of_a_carrier": {"charge_before": -1, "captures": "hole", "zero_phonon_line_eV": 1.64, "relaxation_energy_eV": 0.46, "mean_phonon_energy_meV": null, "huang_rhys_factor": null, "classical_barrier_to_nonradiative_capture_eV": 0.75, "emission_peak_if_radiative_eV": 1.18, "emission_width_at_300_K_eV": null}}, "bader_charges": {"method": "Bader's partition of r²SCAN's density in our DFT code, on VASP's structures and spins, in units of e. They are usually much smaller than formal charges.", "by_the_cell's_charge": {"+1": {"guest": 0.86, "atom_that_it_replaces": 1.29, "nearest_neighbours": [{"element": "O", "count": 4, "mean_charge": -1.12, "in_the_perfect_crystal": -1.29}]}, "0": {"guest": 0.65, "atom_that_it_replaces": 1.29, "nearest_neighbours": [{"element": "O", "count": 4, "mean_charge": -1.17, "in_the_perfect_crystal": -1.29}]}, "−1": {"guest": 0.38, "atom_that_it_replaces": 1.29, "nearest_neighbours": [{"element": "O", "count": 2, "mean_charge": -1.18, "in_the_perfect_crystal": -1.29}]}}}, "second_code": {"method": "Our DFT code repeated the stable states in r²SCAN as single points on VASP's structures and spins, with its own PAW files and its own energies of the elements. It then searched each for a lower electronic state, with the spin free and the atoms held. The structures, the band edges, any change in a larger supercell and any hydrogen-like estimate are taken from the first calculation, so those aren't checked.", "levels_above_valence_band": {"(+1/0)": {"VASP_eV": 0.83, "dft_eV": 0.85, "difference_as_percent_of_the_gap": 0.7}, "(0/−1)": {"VASP_eV": 1.65, "dft_eV": 1.66, "difference_as_percent_of_the_gap": 0.4}}, "formation_energy_from_the_elements_in_mid_gap": {"VASP_eV": 5.07, "dft_eV": 5.05, "difference_as_percent": -0.2}, "search_by_charge": {"+1": "It found no state more than 0.05 eV lower.", "0": "It found no state more than 0.05 eV lower.", "−1": "It found no state more than 0.05 eV lower."}}, "g0w0": {"method": "Our DFT code ran G₀W₀ from r²SCAN, without spin–orbit coupling, on the host's own cell, with a k-mesh of 5×5×3, and on the defect's closed shells, with the supercell's 72 sites and one k-point. A closed shell's quasiparticle gives the level with the atoms held, and our own code corrects that for the cell's size, taking its charge as a point. VASP's energy of the relaxation that follows is added where an electron leaves, and subtracted where one arrives. A level that takes several electrons at once is the mean of its steps. These levels weren't converged in the cell's size or checked against measurements, and a d or f level can depend strongly on the functional from which G₀W₀ starts.", "host's_gap_eV": 3.06, "levels": {"(+1/0)": {"r²SCAN's_level_as_percent_of_HSE06's_gap": 33, "doubt": "Our DFT code warned of this quasiparticle, or it mixes several of r²SCAN's orbitals.", "G₀W₀'s_level_above_its_valence_band_eV": 0.76, "as_percent_of_its_gap": 25, "steps": [{"from_charge": 1, "to_charge": 0, "G₀W₀'s_level_with_the_atoms_held_eV": 1.15, "r²SCAN's_relaxation_energy_eV": 0.35, "change_in_a_larger_supercell_eV": -0.04}]}, "(0/−1)": {"r²SCAN's_level_as_percent_of_HSE06's_gap": 65, "G₀W₀'s_level_above_its_valence_band_eV": 1.76, "as_percent_of_its_gap": 57, "steps": [{"from_charge": -1, "to_charge": 0, "G₀W₀'s_level_with_the_atoms_held_eV": 1.36, "r²SCAN's_relaxation_energy_eV": 0.46, "change_in_a_larger_supercell_eV": -0.07}]}}}}, "HSE06": {"method": {"name": "HSE06 supercell at one k-point, with the atoms relaxed from where r²SCAN left them after a search in PBEsol, and from the structures that were supplied afterwards, and corrected for its size, with r²SCAN's changes of energy in a larger supercell of 140 atoms", "program": "Our DFT code, after the semilocal runs in VASP 6.6.1, with our own scripts for the search, the relaxations and the size correction", "known_error": "As it's run here, against 33 measured levels of 4d and 5d metals on a site (21 in Si or Ge), this method was 0.12 eV off on average, or 10% of the gap (32% at worst), and mostly too high, where guessing mid-gap is 26% off. Any that it didn't find in the gap (6) count as at its edge. That passed our mark. As it's run here, 22 levels of single acceptors were 0.12 eV from measured ones on average, or 29% of their mean depth. It gave no value for 2 more, which may be the harder ones. The tests of the method as it's run here weren't blind: the calculation, and our rules for which values count, were refined after results on those cases had been seen, though nothing was fitted to them."}, "values": {"host_band_gap_eV": 2.54, "stable_charges": [1, 0, -1], "transition_levels": [{"charges": "+1/0", "above_valence_band_eV": 1.09}, {"charges": "0/-1", "above_valence_band_eV": 1.53, "below_conduction_band_eV": 1.01}]}}, "DD-RSH-CAM": {"method": {"name": "DD-RSH-CAM supercell at one k-point, with the atoms relaxed from where r²SCAN left them after a search in PBEsol, and from the structures that were supplied afterwards, and corrected for its size, with r²SCAN's changes of energy in a larger supercell of 140 atoms", "program": "Our DFT code, after the semilocal runs in VASP 6.6.1, with our own scripts for the search, the relaxations and the size correction", "known_error": "As it's run here, against 31 measured levels of 4d and 5d metals on a site (21 in Si or Ge), this method was 0.17 eV off on average, or 13% of the gap (32% at worst), and mostly too high, where guessing mid-gap is 25% off. Any that it didn't find in the gap (6) count as at its edge. That passed our mark. It gave no value for 2 more. As it's run here, 20 levels of single acceptors were 0.53 eV from measured ones on average, or 122% of their mean depth, and mostly too deep. We count that as a miss. It gave no value for 4 more, which may be the harder ones. The tests of the method as it's run here weren't blind: the calculation, and our rules for which values count, were refined after results on those cases had been seen, though nothing was fitted to them."}, "values": {"host_band_gap_eV": 3.94, "stable_charges": [2, 1, 0, -1], "transition_levels": [{"charges": "+2/+1", "above_valence_band_eV": 0.96, "below_conduction_band_eV": 2.98}, {"charges": "+1/0", "below_conduction_band_eV": 1.95}, {"charges": "0/-1", "above_valence_band_eV": 2.5, "below_conduction_band_eV": 1.44}]}}}, "formation_energy_from_the_elements_in_mid_gap": {"about": "The guest comes from its element at 0 K, and any atom that it replaces returns to its own, so no compound limits their chemical potentials. The Fermi level is in the middle of HSE06's gap, and each method has its own lowest charge there. The elements have r²SCAN's structures and magnetic orders in each method, but for weak moments and moves worth under 0.05 eV, and any change that r²SCAN found in a larger supercell is added in each, unless the notes on HSE06 say otherwise. Unless it's noted otherwise, the r²SCAN and rev-vdW-DF2 values are VASP's, shifted by our DFT code's difference from it on single points in r²SCAN. The HSE06 value comes from the same code and supercells as its levels, with no dispersion forces. The rev-vdW-DF2 value comes from single points in VASP on r²SCAN's structures and spins, at each charge within 0.5 eV of the lowest in r²SCAN. HSE06's and rev-vdW-DF2's formation energies haven't been checked against measurements.", "r²SCAN": {"program": "VASP, shifted towards our DFT code", "charge": 0, "energy_eV": 5.05}, "HSE06": {"program": "our DFT code", "charge": 0, "energy_eV": 5.46, "by_charge_with_fermi_level_at_valence_band_top_eV": {"+1": 4.37, "0": 5.46, "−1": 7.0}}, "rev-vdW-DF2": {"program": "VASP, shifted towards our DFT code", "charge": 0, "energy_eV": 4.88}, "agreement": {"on_the_sign": "they agree", "spread_eV": 0.58, "spread_as_percent_of_the_mean_size": 11}}, "explaining_quantities": {"about": "These are for the first supercell, and the charges that came out stable, except those whose energy is only an estimate. Each functional relaxes from the last one's structure, and stops once it's predicted to gain under 8 meV more (16 in r²SCAN, after its first step), so distances may be a few hundredths of an Å off its own minimum, or still the last one's. One k-point can split bonds that should be equal, by as much as 6% for a soft centre in a narrow gap, and so a splitting of that size doesn't show a real distortion. A guest's move off its site may be false too. Orbitals are Kohn–Sham ones at the supercell's one k-point, which misses the band edges, and count from that functional's own valence-band top with no correction for the cell's charge, so they aren't transition levels. The nearest atoms needn't all be bonded.", "host_band_edges_on_r²SCAN's_structure_with_the_mean_potentials_aligned": {"r²SCAN": {"valence_band_top_eV": 0.0, "conduction_band_bottom_eV": 1.23}, "HSE06": {"valence_band_top_eV": -0.91, "conduction_band_bottom_eV": 1.63}}, "host_static_permittivity_in_r²SCAN_principal_values": [8.8, 8.8, 9.7], "r²SCAN": {"moments_and_shares": "within VASP's atomic spheres", "nearest_atoms_of_the_replaced_atom_Å": {"O": [1.97, 1.97, 1.97, 1.98]}, "by_charge": {"+1": {"nearest_atoms_Å": {"O": [2.01, 2.02, 2.34, 2.34]}, "guest_off_its_site_Å": 0.61, "largest_move_of_a_host_atom_Å": 0.35, "the_cell's_moment_μB": 0, "highest_filled_orbital": {"eV": -0.14, "percent_on_the_guest": 2}, "lowest_empty_orbital": {"eV": 0.13, "percent_on_the_guest": 32}}, "0": {"nearest_atoms_Å": {"O": [2.04, 2.06, 2.42, 2.43]}, "guest_off_its_site_Å": 0.62, "largest_move_of_a_host_atom_Å": 0.38, "the_cell's_moment_μB": 1, "moment_on_the_guest_μB": 0.32, "highest_filled_orbital": {"eV": 0.13, "percent_on_the_guest": 28}, "lowest_empty_orbital": {"eV": 0.65, "percent_on_the_guest": 37}}, "-1": {"nearest_atoms_Å": {"O": [2.07, 2.07, 2.58], "Zn": [2.56]}, "guest_off_its_site_Å": 0.72, "largest_move_of_a_host_atom_Å": 0.41, "the_cell's_moment_μB": 0, "highest_filled_orbital": {"eV": 0.59, "percent_on_the_guest": 33}, "lowest_empty_orbital": {"eV": 2.29, "percent_on_the_guest": 7}}}}, "HSE06": {"moments_and_shares": "Hirshfeld's and Voronoi's, in our DFT code", "nearest_atoms_of_the_replaced_atom_Å": {"O": [1.97, 1.97, 1.97, 1.98]}, "by_charge": {"+1": {"nearest_atoms_Å": {"O": [2.0, 2.0, 2.02, 2.07]}, "guest_off_its_site_Å": 0.48, "largest_move_of_a_host_atom_Å": 0.93, "the_cell's_moment_μB": 0, "highest_filled_orbital": {"eV": 0.16, "percent_on_the_guest": 16}, "lowest_empty_orbital": {"eV": 2.95, "percent_on_the_guest": 37}}, "0": {"nearest_atoms_Å": {"O": [2.03, 2.05, 2.35, 2.38]}, "guest_off_its_site_Å": 0.56, "largest_move_of_a_host_atom_Å": 0.35, "the_cell's_moment_μB": 1, "moment_on_the_guest_μB": 0.45, "highest_filled_orbital": {"eV": 0.32, "percent_on_the_guest": 30}, "lowest_empty_orbital": {"eV": 1.95, "percent_on_the_guest": 42}}, "-1": {"nearest_atoms_Å": {"O": [2.05, 2.06, 2.6], "Zn": [2.58]}, "guest_off_its_site_Å": 0.72, "largest_move_of_a_host_atom_Å": 0.4, "the_cell's_moment_μB": 0, "highest_filled_orbital": {"eV": 0.92, "percent_on_the_guest": 35}, "lowest_empty_orbital": {"eV": 3.57, "percent_on_the_guest": 3}}}}, "DD-RSH-CAM": {"moments_and_shares": "Hirshfeld's and Voronoi's, in our DFT code", "nearest_atoms_of_the_replaced_atom_Å": {"O": [1.97, 1.97, 1.97, 1.98]}, "by_charge": {"+1": {"nearest_atoms_Å": {"O": [1.98, 1.98, 2.0, 2.07]}, "guest_off_its_site_Å": 0.48, "largest_move_of_a_host_atom_Å": 0.96, "the_cell's_moment_μB": 0, "highest_filled_orbital": {"eV": 0.29, "percent_on_the_guest": 17}, "lowest_empty_orbital": {"eV": 4.52, "percent_on_the_guest": 29}}, "0": {"nearest_atoms_Å": {"O": [2.03, 2.05, 2.23, 2.49]}, "guest_off_its_site_Å": 0.52, "largest_move_of_a_host_atom_Å": 0.34, "the_cell's_moment_μB": 1, "moment_on_the_guest_μB": 0.48, "highest_filled_orbital": {"eV": 0.53, "percent_on_the_guest": 24}, "lowest_empty_orbital": {"eV": 3.62, "percent_on_the_guest": 45}}, "-1": {"nearest_atoms_Å": {"O": [2.06, 2.07, 2.61, 2.61]}, "guest_off_its_site_Å": 0.69, "largest_move_of_a_host_atom_Å": 0.42, "the_cell's_moment_μB": 0, "highest_filled_orbital": {"eV": 1.24, "percent_on_the_guest": 39}, "lowest_empty_orbital": {"eV": 4.97, "percent_on_the_guest": 3}}}}}, "structure": {"host": {"relaxed_in": "r²SCAN", "relaxed_by": "our DFT code", "cell": {"a": 3.235, "c": 5.212}, "sites": [["Zn", "2b", "1/3", "2/3", 0], ["O", "2b", "1/3", "2/3", 0.3796]], "starting_structure": "a measured one from the Crystallography Open Database"}, "defect_in_r²SCAN": {"supercell_vectors_Å": [[9.706, 0.0, 0.0], [4.853, 8.406, 0.0], [0.0, 0.0, 10.423]], "the_16_nearest_atoms_from_the_guest_by_charge_Å": {"+1": [["O", 0.64, 0.37, 1.87], ["O", -1.38, -0.8, -1.24], ["O", 0.38, 2.1, -0.95], ["O", 2.01, -0.72, -0.95], ["Zn", -1.14, -0.66, 2.33], ["Zn", -2.87, 0.26, -0.38], ["Zn", -1.21, -2.62, -0.38], ["O", -2.73, 0.25, 1.61], ["O", -1.14, -2.49, 1.61], ["Zn", 2.22, -0.73, 2.33], ["Zn", 0.49, 2.28, 2.33], ["Zn", -1.22, 3.06, -0.35], ["Zn", 2.04, -2.59, -0.35], ["Zn", -1.23, -0.71, -3.19], ["Zn", 0.4, 2.07, -2.92], ["Zn", 2.0, -0.69, -2.92]], "0": [["O", -1.4, -0.8, -1.25], ["O", 0.62, 0.36, 1.93], ["O", 2.09, -0.71, -0.99], ["O", 0.42, 2.18, -0.99], ["Zn", -1.15, -0.66, 2.3], ["Zn", -1.2, -2.59, -0.37], ["Zn", -2.85, 0.27, -0.37], ["O", -1.16, -2.51, 1.63], ["O", -2.76, 0.26, 1.62], ["Zn", 2.21, -0.71, 2.32], ["Zn", 0.48, 2.27, 2.31], ["Zn", 2.05, -2.54, -0.35], ["Zn", -1.18, 3.06, -0.35], ["Zn", -1.21, -0.69, -3.18], ["Zn", 2.01, -0.67, -2.93], ["Zn", 0.42, 2.09, -2.93]], "-1": [["O", 1.35, -0.79, -1.35], ["O", -0.65, 0.37, 1.93], ["Zn", 1.14, -0.66, 2.2], ["O", -2.23, -0.69, -1.11], ["O", -0.51, 2.28, -1.11], ["Zn", 2.75, 0.29, -0.42], ["Zn", 1.12, -2.53, -0.41], ["O", 2.77, 0.29, 1.58], ["Zn", -0.53, 2.27, 2.21], ["O", 1.13, -2.55, 1.59], ["Zn", -2.24, -0.69, 2.21], ["Zn", -2.1, -2.48, -0.44], ["Zn", 1.1, 3.06, -0.44], ["Zn", 1.09, -0.65, -3.24], ["O", 1.12, 3.1, 1.55], ["O", 2.74, 2.15, -1.05]]}}}, "notes": {"on all the methods": ["Charges from +3 to −1 were calculated, in a supercell of 72 atoms whose images lie 9.7 Å apart. There, at one mean-value k-point, away from Γ, VASP relaxed 59 defect structures with PBEsol, and then, with r²SCAN, the best at each charge that the defect held. A relaxation stops, often at its first step in the second functional, once it is predicted to gain under 4 meV more in the first or 8 meV in the second (16 after its first step), and that gain is counted. One that runs out of steps may have up to 50 meV left. The size correction (after Kumagai and Oba) uses a static permittivity of 8.8 to 9.7 by axis. Of the structures in PBEsol, 36 began from random distortions, at charges of +1, 0 and −1. Where PBEsol left other forms near the best there, the lowest few were relaxed in r²SCAN too. Last, two in PBEsol began from the best structure of a nearby charge. That stage found no clearly lower state that is counted. Since the first supercell's size can decide between close structures, three more of them, at charges of +1, 0 and −1, were relaxed in r²SCAN in a larger one too. No clearly lower state came of that. After all that, two more structures were supplied, since other runs of ours suggested a lower state or a further stable charge. At +2 and +1 there were two from a separate search of ours for the same defect, in r²SCAN and HSE06, whose moves of the atoms were copied from a wider supercell. Each was relaxed in r²SCAN in the first supercell and, if it was sound there, in the larger one, which decides. At +1 it gave no clearly lower state that is counted in r²SCAN. At +2 it came to no usable end in r²SCAN.", "Only the nearest neighbours are listed, so longer bonds may be left out.", "Every value leaves out spin–orbit coupling, which in r²SCAN narrows the host's gap by 0.02 eV (2%). It is strong in the 5d shell of Au, so any level or spin that involves that shell is less sure.", "The host was relaxed with its symmetry kept. On a coarser k-mesh that both codes took, VASP's gap with the supercell's PAW files differs from our DFT code's in HSE06 by −0.058 eV (−2.3%), and in DD-RSH-CAM by −0.083 eV (−2.1%). The conduction-band bottom is set by our DFT code's gap, so depths below it from VASP's cells would change by as much against VASP's own.", "DD-RSH-CAM's share of exact exchange comes from the electronic permittivity in r²SCAN, and wasn't made self-consistent. Fitted to the screening in the random-phase approximation on r²SCAN's bands, its inverse range is 1.40 Å⁻¹.", "The search can still miss a lower structure. In 91 settled defects of a random sample, twelve further random starting structures at each charge that they held lowered the least energy at some Fermi level by over 0.1 eV in 11, in r²SCAN's first supercell. The median of those falls was 0.4 eV (17% of the gap), and the largest 1.9 eV. Counting unstable charges too, 27 of 424 states fell by over 0.1 eV. This record's values include no such further random structures.", "To scale any error here, 0.1 eV is 3.9% of this crystal's gap in HSE06. The tests and other runs of ours that the methods' notes cite mostly used earlier builds of the programs."], "on r²SCAN": ["Aligned by the mean electrostatic potential, HSE06's valence-band top lies 0.92 eV below r²SCAN's, and its conduction-band bottom 0.40 eV above r²SCAN's, whose gap is 1.23 eV with the supercell's settings. Unless it is said below, a deep level stays put while those edges move, so its depth changes by that edge's shift.", "With r²SCAN, VASP also relaxed the states that are stable or nearly so in a larger supercell, of 140 atoms whose images lie 12.4 Å apart, and corrected them likewise. That changed their energies by +0.06 eV at +1, +0.02 eV at 0 and −0.05 eV at −1. The results include those changes, while the structures and the relaxation that follows a capture are the first cell's. Any other charge takes the change of the nearest one that was repeated. Counting from the valence-band top, the first cell alone gave (+1/0) at 0.86 eV; (0/−1) at 1.72 eV.", "At a charge of −1 the defect can capture a hole from the valence-band top, which frees 1.64 eV. The atoms then move, by 2.4 amu^½ Å in mass-weighted distance, and give 0.46 eV to phonons, so the emission peaks at 1.18 eV. Of that relaxation, 0.22 eV is the correction for the cell's size, mostly for the ions' polarisation beyond it. The motion and its forces are only those within the cell. The two states' parabolas cross 0.75 eV up, which is the classical barrier to capture without light. Any error in HSE06's gap passes into these energies. With the atoms held, the captured hole's level lies near its band as the supercell's own run has that, which needn't be at the edge from which these energies count. So it may be mixed with that band's states, which would weaken the forces, and the phonons' energy, the Huang–Rhys factor and any emission's width aren't settled. This isn't the light of a transition within Au's own d or f shells, which wasn't calculated. In our tests of an earlier version of this method in GaN, emission peaks were 0.15 to 0.9 eV too low, or 4 to 26% of its gap.", "Where Au has a partly filled d or f shell, its levels are less sure, since r²SCAN misplaces such a shell.", "With the Fermi level at the valence-band top, the formation energy is 3.62 eV at a charge of +3 and 4.00 eV at +2. By these runs those charges are never stable, and in a larger cell the defect may not keep them.", "O₂ is taken as no richer than at 1000 K and 1 bar, and all else is at 0 K.", "The level (+1/0) lies inside r²SCAN's own valence band, and would leave the gap if it moved with that edge to HSE06's. HSE06 often makes so wide a gap too narrow, by a few tenths of an eV or, in the widest, by over 2 eV, so levels may lie further from one edge or both than is given, and one just inside the true gap may be missed. The edges' error also passes into the formation energies of charged states, and of those with a shallow or localised carrier.", "The chemical potentials rest on energies at 0 K in r²SCAN, by our DFT code, of the elements, the host and any competing phases, each relaxed within its symmetry and searched for lower magnetic states in small cells. Those phases were picked from lists of known and predicted crystals by earlier calculations and learned potentials' estimates, so one may have been missed. Unmeasured cells that seem to be only the host with a little of the guest weren't counted."], "on HSE06": ["Our DFT code then relaxed the perfect cell and seven of the defect's structures in HSE06, on the same lattice. The perfect cell's atoms moved by up to 0.01 Å, which gained 0.00 eV, and the defect's structures were given the same moves beforehand. The valence-band top and the gap of 2.54 eV are HSE06's by our DFT code for the crystal's own cell, whose atoms were relaxed likewise, but on a k-mesh and with its symmetry kept. That hardly changed the gap.", "At each structure's end our DFT code searched for a lower electronic state, with the net spin free. The atoms were held in that search, so it can miss a state that is lower only once they have moved. For the states that count it found none more than 0.03 eV lower.", "Last, this hybrid relaxed the defect straight from each supplied structure. At +2 and +1 that gave the state that counts, whose gain on relaxing is from there.", "With r²SCAN, VASP also relaxed the states that are stable or nearly so in a larger supercell, of 140 atoms whose images lie 12.4 Å apart, and corrected them likewise. That changed their energies by +0.06 eV at +1, +0.02 eV at 0 and −0.05 eV at −1. HSE06 wasn't run in that cell, and its energies at those charges are given the same changes. Any other charge takes the change of the nearest one that was repeated. But the hybrid's state takes −0.21 eV at +1 instead, which is r²SCAN's change for another of its structures or spins.", "Counting from the valence-band top, the study from r²SCAN's energies, in the same gap, has (+1/0) at 0.83 eV; (0/−1) at 1.64 eV.", "The defect's own relaxation in HSE06 gained 0.11 eV at +3, 0.41 eV at +2, 0.44 eV at +1, 0.05 eV at 0 and 0.02 eV at −1.", "Its luminescence isn't settled, since the larger supercell changed its two charges' energies unequally, and gave no relaxation energy that applies to it. The atoms then move, by 13.4 amu^½ Å in mass-weighted distance. Any error in HSE06's gap passes into these energies.", "Where Au has a partly filled d or f shell, its levels are less sure, since its starting structures and spins come mostly from semilocal functionals, and a hybrid too can misplace such a shell.", "HSE06 often makes so wide a gap too narrow, by a few tenths of an eV or, in the widest, by over 2 eV, so levels may lie further from one edge or both than is given, and one just inside the true gap may be missed."], "on DD-RSH-CAM": ["Our DFT code then relaxed the perfect cell and seven of the defect's structures in DD-RSH-CAM, on the same lattice. The perfect cell's atoms moved by up to 0.01 Å, which gained 0.01 eV, and the defect's structures were given the same moves beforehand. The valence-band top and the gap of 3.94 eV are DD-RSH-CAM's by our DFT code for the crystal's own cell, whose atoms were relaxed likewise, but on a k-mesh and with its symmetry kept. That hardly changed the gap. DD-RSH-CAM's share of exact exchange falls from 100% at short range to 23% at long range, which is the inverse of the crystal's electronic permittivity, and is half way between at 0.3 Å.", "At each structure's end our DFT code searched for a lower electronic state, with the net spin free. The atoms were held in that search, so it can miss a state that is lower only once they have moved. For the states that count it found none more than 0.03 eV lower.", "Last, this hybrid relaxed the defect straight from each supplied structure. At +2 and +1 that gave the state that counts, whose gain on relaxing is from there.", "With r²SCAN, VASP also relaxed the states that are stable or nearly so in a larger supercell, of 140 atoms whose images lie 12.4 Å apart, and corrected them likewise. That changed their energies by +0.06 eV at +1, +0.02 eV at 0 and −0.05 eV at −1. DD-RSH-CAM wasn't run in that cell, and its energies at those charges are given the same changes. Any other charge takes the change of the nearest one that was repeated. But the hybrid's state takes −0.21 eV at +1 instead, which is r²SCAN's change for another of its structures or spins.", "Counting from the valence-band top, the study from r²SCAN's energies, in HSE06's gap of 2.5 eV, has (+1/0) at 0.83 eV; (0/−1) at 1.64 eV. That puts (+1/0) 1.72 eV and (0/−1) 0.90 eV below HSE06's conduction-band bottom.", "The defect's own relaxation in DD-RSH-CAM gained 0.25 eV at +3, 0.59 eV at +2, 0.47 eV at +1, 0.15 eV at 0 and 0.05 eV at −1.", "Its luminescence isn't settled, since the larger supercell changed its two charges' energies unequally, and gave no relaxation energy that applies to it. The atoms then move, by 12.6 amu^½ Å in mass-weighted distance. Any error in DD-RSH-CAM's gap passes into these energies.", "Where Au has a partly filled d or f shell, its levels are less sure, since its starting structures and spins come mostly from semilocal functionals, and a hybrid too can misplace such a shell.", "In our tests on oxides of Zn, Cd or main-group metals, DD-RSH-CAM's gap was usually wider than the measured one, in nine of them by 0.7 eV on average. So this gap may be too wide, and levels may lie nearer one edge or both than is given.", "The search can miss holes that are trapped on separate anions, and the hybrid was given a further start for them only where its notes say so, on one choice of atoms. So a state with several holes may lie lower than any here, by some tenths of an eV or more, which would move or add levels on the valence band's side."]}, "run_times": ["HSE06 single point, with a search for lower states, in our DFT code, 2 runs (72 atoms): 217 to 483 s each on 8 vCPUs (AMD EPYC, Intel Xeon).", "HSE06 relaxation, with a search for lower states, in our DFT code, 3 runs (72 atoms): 137 to 1,564 s each on 8 vCPUs (AMD EPYC, Intel Xeon).", "HSE06 band edges of the host in our DFT code (4 atoms): 7 s on 16 vCPUs (AMD EPYC).", "HSE06 relaxation of the host's own cell in our DFT code (4 atoms): 24 s on 8 vCPUs (Intel Xeon).", "HSE06 band edges of the host in our DFT code (4 atoms): 31 s on 8 vCPUs (Intel Xeon).", "HSE06 relaxation, with a search for lower states, in our DFT code, 6 runs (72 atoms): 17 to 42 s each on one H100.", "DD-RSH-CAM single point, with a search for lower states, in our DFT code, 2 runs (72 atoms): 311 to 321 s each on 8 vCPUs (AMD EPYC).", "DD-RSH-CAM relaxation, with a search for lower states, in our DFT code, 2 runs (72 atoms): 222 to 2,333 s each on 8 vCPUs (AMD EPYC, Intel Xeon).", "DD-RSH-CAM band edges of the host in our DFT code (4 atoms): 9 s on 16 vCPUs (AMD EPYC).", "DD-RSH-CAM relaxation of the host's own cell in our DFT code (4 atoms): 46 s on 8 vCPUs (Intel Xeon).", "DD-RSH-CAM band edges of the host in our DFT code (4 atoms): 44 s on 8 vCPUs (Intel Xeon).", "DD-RSH-CAM relaxation, with a search for lower states, in our DFT code (72 atoms): 35 s on one H200.", "DD-RSH-CAM relaxation, with a search for lower states, in our DFT code, 5 runs (72 atoms): 29 to 65 s each on one H100.", "HSE06 single point of a reference in our DFT code, 2 runs (1 to 2 atoms): 15 to 28 s each on 8 vCPUs (AMD EPYC).", "r²SCAN single point, with a search for lower states, in our DFT code, 4 runs (72 atoms): 30 to 125 s each on 8 vCPUs (AMD EPYC).", "r²SCAN single point of a reference in our DFT code, 2 runs (1 to 2 atoms): 6 to 7 s each on 8 vCPUs (AMD EPYC, Intel Xeon).", "G₀W₀ of the host in our DFT code (4 atoms): 5 s on 32 vCPUs (AMD EPYC).", "G₀W₀ of a doped supercell in our DFT code, 2 runs (72 atoms): 99 to 114 s each on 16 vCPUs (Intel Xeon)."]}